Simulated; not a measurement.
{"formula": "GaAlSn", "space_group": "P2_1/m", "property": "orbital make-up of the electronic states", "method": {"name": "r²SCAN, with Löwdin's projections of the states", "program": "our DFT code", "known_error": "In our tests on 61 crystals, our DFT code and VASP agreed within 0.05 eV on a centre and 1 point on a share nine times in ten, but another choice of orbitals often changes a share by 10 to 60% of itself, and typically moves a centre by 0.1 eV, or by 0.3 for an early metal's d and 0.7 for a metal's p."}, "notes": ["Our DFT code projects the states on free atoms' orbitals, made orthogonal by Löwdin's method, and our own script averages over energy, so counts and shares are approximate.", "A shell's centre is the mean energy of the middle 80% of its filled states, over all its element's atoms, and its marks are the means around their 10% and 90% points. Its count includes its share of the bonds, so a formally empty shell has one too.", "Energies are from the Fermi level, and states are counted down to −17 eV. A shell may have gaps between its marks, so its centre is a mean and needn't be a level. Weight in a distant band can pull a mark far out, and the centre too.", "Densities of states are of both spins, and are converged to about 5%, except beside narrow peaks and in dips. Those at the Fermi level are averaged over about 0.1 eV, so beside a steep edge they take in its tail.", "The rest of the states lies in shells that aren't named, such as most elements' outer s, or in no orbital, as between the atoms.", "These states are calculated without spin–orbit coupling, which would split Sn 5p.", "The remaining notes are on the crystal's structure and ground state.", "r²SCAN puts grey tin, the reference for Sn, about 0.1 eV per atom too far below white tin, the metal (against the real difference in Mehl et al., arXiv:2010.07168). So a metal's formation energy can be about 0.1 eV too high for each Sn atom, as our fit to measured intermetallics also finds, with a wide scatter. That changes its energy above the hull only where elemental Sn is a competing phase."], "caution": "The crystal's structure or ground state is in some doubt; see the notes after the results.", "values": {"filled_shells": {"Ga 4s": {"electrons_per_atom": 1.2, "centre_eV": -5.65, "lower_mark_eV": -10.4, "upper_mark_eV": -1.3}, "Ga 4p": {"electrons_per_atom": 2.0, "centre_eV": -4.37, "lower_mark_eV": -9.3, "upper_mark_eV": -0.7}, "Al 3p": {"electrons_per_atom": 1.9, "centre_eV": -4.2, "lower_mark_eV": -9.3, "upper_mark_eV": -0.8}, "Sn 5s": {"electrons_per_atom": 1.5, "centre_eV": -6.89, "lower_mark_eV": -9.9, "upper_mark_eV": -2.3}, "Sn 5p": {"electrons_per_atom": 2.4, "centre_eV": -3.02, "lower_mark_eV": -7.8, "upper_mark_eV": -0.6}}, "states_at_the_fermi_level_per_eV_per_atom": 0.4, "mean_states_per_eV_per_atom_in_ranges_from_the_fermi_level": {"−1.5 to 0 eV": 0.42, "−0.3 to 0 eV": 0.42, "0 to 0.3 eV": 0.4, "0 to 1.5 eV": 0.4}, "shares_at_the_fermi_level_percent": {"Sn 5p": 33, "Ga 4p": 23, "Al 3p": 20, "Ga 4s": 7, "Sn 5s": 5, "the rest": 11}, "states_at_the_fermi_level_per_eV_per_atom_of_its_element": {"Ga 4s": 0.087, "Ga 4p": 0.28, "Al 3p": 0.25, "Sn 5s": 0.066, "Sn 5p": 0.4}}, "structure": {"cell": {"a": 3.007, "b": 3.738, "c": 11.344, "beta": 97.42}, "sites": [["Ga", "2e", 0.2828, 0.25, 0.0702], ["Al", "2e", 0.1579, 0.25, 0.8111], ["Sn", "2e", -0.0539, 0.25, 0.3903]], "relaxed_in": "r²SCAN", "starting_structure": "a calculated one from the Alexandria database"}, "ground_state": {"method": "r²SCAN", "program": "our DFT code", "energy_above_hull_meV_per_atom": 157, "magnetic_order": "none"}, "notes_on_the_results": {"notes": ["Within 1.5 eV of the Fermi level the density of states, per eV and atom and averaged over about 0.1 eV, is highest (0.47) at −1.45 eV. Within 1.5 eV of the Fermi level it is lowest (0.38) at +0.35 eV.", "The remaining notes are on the crystal's structure and ground state.", "The crystal's relaxation moved far from the starting structure."]}, "run_times": {"this_property": ["Our DFT code, r²SCAN single point with density of states (6 atoms, 480 k-points, 2,376-point k-mesh for the density of states): 12 s on 16 vCPUs (AMD EPYC)."]}}